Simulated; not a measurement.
{"formula": "Sr2LaTaN4", "space_group": "Pmn2_1", "property": "Seebeck coefficient against doping and temperature", "of": {"carriers": "electrons"}, "method": {"name": "Boltzmann equation at a constant relaxation time, on r²SCAN's bands with spin–orbit coupling", "program": "The DFT code and BoltzTraP2 26.3.1", "known_error": "In our only tests with gaps over 1 eV in r²SCAN, on three oxides and TiCoSb, whose gaps reach 2.2 eV, it fell short of all 14 measured coefficients, typically by a third."}, "notes": ["BoltzTraP2 interpolated the bands from 123 k-points that symmetry leaves distinct, and misses further points near the edges by about 2 meV.", "Each mass is that of one parabolic band with as many electrons and the same conductivity or Seebeck coefficient.", "The values without an axis are for grains of all orientations side by side.", "While one sign of carrier conducts, the coefficient depends on how the relaxation time changes with energy, and not on its length. The second set of values has scattering in proportion to the density of states, which in doped crystals missed measurements by more, nearly always falling short, and sometimes had the wrong sign.", "The highest power factor is sought among the dopings of 10¹⁷ to 10²¹ per cm³ that give the coefficient the carriers' own sign, and leave the Fermi level within 0.5 eV of the gap.", "Doping only moves the Fermi level in the static crystal's bands, which is crude at 10²¹ per cm³. Phonon drag and polarons are left out, and whether the crystal can be so doped or so heated isn't calculated.", "The remaining notes are on the crystal's structure and ground state.", "The gap in r²SCAN is typically 20 to 30% too narrow, by our tests."], "structure": {"cell": {"a": 7.745, "b": 7.073, "c": 5.701}, "sites": [["Sr", "4b", 0.2449, 0.167, 0], ["La", "2a", 0, 0.3609, 0.4941], ["Ta", "2a", 0, 0.6735, 0.9721], ["N", "2a", 0, 0.405, 0.0621], ["N", "2a", 0, 0.6662, 0.6345], ["N", "4b", 0.2183, 0.8053, 0.0495]], "relaxed_in": "r²SCAN", "starting_structure": "a calculated one from the Alexandria database"}, "values": {"net_doping_per_cm3": [1e+18, 1e+19, 1e+20, 1e+21], "seebeck_coefficient_microvolt_per_K": {"300 K": [-523, -328, -152, -41], "600 K": [-619, -421, -230, -74], "900 K": [-671, -473, -278, -106]}, "seebeck_coefficient_with_scattering_by_density_of_states_microvolt_per_K": {"300 K": [-462, -268, -105, -19], "600 K": [-559, -362, -176, -32], "900 K": [-611, -413, -220, -49]}, "seebeck_coefficient_by_axis_microvolt_per_K": {"a": {"300 K": [-536, -341, -164, -40], "600 K": [-635, -437, -244, -72], "900 K": [-680, -482, -286, -100]}, "b": {"300 K": [-518, -323, -145, -39], "600 K": [-602, -404, -210, -62], "900 K": [-648, -450, -255, -86]}, "c": {"300 K": [-521, -325, -150, -41], "600 K": [-621, -424, -233, -80], "900 K": [-678, -480, -285, -116]}}, "conductivity_over_relaxation_time_1e18_per_ohm_m_s": {"300 K": [0.028, 0.28, 2.9, 27], "600 K": [0.029, 0.29, 2.9, 26], "900 K": [0.027, 0.27, 2.7, 23]}, "conductivity_over_relaxation_time_by_axis_1e18_per_ohm_m_s": {"a": {"300 K": [0.018, 0.18, 2.0, 24], "600 K": [0.021, 0.21, 2.2, 22], "900 K": [0.021, 0.21, 2.1, 19]}, "b": {"300 K": [0.025, 0.25, 2.6, 16], "600 K": [0.024, 0.24, 2.3, 16], "900 K": [0.02, 0.2, 2.0, 14]}, "c": {"300 K": [0.041, 0.41, 4.2, 41], "600 K": [0.042, 0.42, 4.2, 39], "900 K": [0.04, 0.4, 4.0, 36]}}, "fermi_level_above_the_conduction_band_bottom_eV": {"300 K": [-0.09, -0.03, 0.06, 0.27], "600 K": [-0.24, -0.12, 0.02, 0.25], "900 K": [-0.41, -0.23, -0.04, 0.23]}, "conductivity_mass_in_electron_masses": {"300 K": [1.0, 0.99, 0.97, 1.0], "600 K": [0.98, 0.98, 0.98, 1.1], "900 K": [1.0, 1.0, 1.0, 1.2]}, "seebeck_mass_in_electron_masses": {"300 K": [1.3, 1.3, 1.3, 1.4], "600 K": [1.3, 1.3, 1.3, 1.3], "900 K": [1.3, 1.3, 1.3, 1.3]}, "highest_power_factor_over_relaxation_time_1e10_W_per_m_K2_s": {"300 K": 7.0, "600 K": 18, "900 K": 29}, "doping_at_that_power_factor_per_cm3": {"300 K": 2e+20, "600 K": 3e+20, "900 K": 5e+20}, "seebeck_coefficient_at_that_power_factor_microvolt_per_K": {"300 K": -120, "600 K": -143, "900 K": -158}, "gap_of_these_bands_eV": 2.14}, "ground_state": {"method": "r²SCAN", "program": "dft", "energy_above_hull_meV_per_atom": 18, "magnetic_order": "none"}, "notes_on_the_results": {"notes": ["The bands have a gap of 2.14 eV, against a gap of 2.15 eV without spin–orbit coupling. r²SCAN puts empty f bands too low and filled ones too high, so these results would be unreliable if the narrow f bands of La lay near a band edge, which this calculation doesn't tell.", "Within 0.3 eV of their bottom, the conduction bands have minima at the zone-boundary point k = (0, 0.5, 0) (one valley), at Γ (one valley, 0.06 eV higher) and at a point near k = (0, 0.22, 0) (2 valleys, 0.22 eV higher). Here k is in the reciprocal axes of the conventional cell. Valleys with a barrier of under 15 meV between them count as one."]}, "run_times": {"this_property": ["r²SCAN+SOC single point with band energies, 3 runs (16 atoms, 36 k-points): from 33 s (bands at 92 k-points) to 59 s (bands at 30 k-points) on 16 vCPUs, summing to 2.3 min.", "BoltzTraP2, band interpolation and Boltzmann transport (16 atoms, 30 bands, 123 irreducible k-points): 9 s on 4 vCPUs (AMD EPYC).", "BoltzTraP2, band interpolation and search for valleys (16 atoms, 30 bands, 123 irreducible k-points): 3 s on 4 vCPUs (AMD EPYC).", "Together these used 37 vCPU-minutes."]}}